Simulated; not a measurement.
{"formula": "Zr5Ga", "space_group": "Cmmm", "property": "optical response and colour of a metal", "method": {"name": "r²SCAN", "program": "dft", "known_error": "In our tests on 21 metals, its reflectance near 633 nm missed the measured one by 4 percentage points in the median, but by 19 to 28 in copper, TiN and AuAl₂, and in an earlier test by 38 in VN."}, "notes": ["The spectrum is that of independent particles, without local fields or spin–orbit coupling. The free electrons' damping isn't calculated, but taken as 0.1 eV. The transitions between bands are smeared by 0.1 eV, and their lifetimes, which would smooth peaks and dips, are left out.", "A reflectance is a flat surface's at normal incidence, and the colour is that of its mirror reflection in daylight. They and ε are means over polarisations. The film is free-standing and has that mean ε, and the sunlight is AM1.5G. The sphere is far smaller than the wavelength, and a value for a range is a mean over photon energy.", "The lowest plasmon is taken as the first energy at which ε₁ rises through zero with an ε₂ under 2, or under 5 if that zero is sharp. The strongest peak of energy loss can lie far higher. Over 8 eV ε₁ often grazes zero, so the plasmon can be many eV wide, and another zero could have counted. Its energy hasn't been tested against measurement."], "structure": {"cell": {"a": 4.389, "b": 13.462, "c": 4.371}, "sites": [["Zr", "2a", 0, 0, 0], ["Zr", "4i", 0, 0.3379, 0], ["Zr", "4j", 0, 0.1613, 0.5], ["Ga", "2c", 0.5, 0, 0.5]], "relaxed_in": "r²SCAN", "starting_structure": "a calculated one from the Alexandria database"}, "values": {"unscreened_plasma_energy_of_free_electrons_eV": 3.13, "least_unscreened_plasma_energy_over_polarisations_eV": 3.05, "polarisation_of_plasmon_and_onset": "none, as they are those of the mean ε", "lowest_plasmon_eV": 16.45, "interband_onset_eV": null, "reflectance_percent": {"450 nm": 54, "550 nm": 57, "633 nm": 61, "650 nm": 62}, "permittivity_at_633_nm": {"ε1": -5.4, "ε2": 23}, "interband_ε2": {"0.5 eV": 81, "0.75 eV": 63, "1 eV": 53, "1.25 eV": 43, "1.5 eV": 34, "2 eV": 23, "3 eV": 17, "5 eV": 8.1}, "plasmonic_quality_−ε1/ε2_at_633_nm": 0.23, "colour_CIELAB": {"L*": 81, "a*": 2, "b*": 3, "C*": 4}, "sunlight_absorbed_by_an_opaque_piece_percent": 37, "daylight_through_a_10_nm_film_percent": 21, "width_of_hyperbolic_range_eV": 0.0, "absorption_of_a_small_sphere_in_water_um2_per_um3": {"400 to 700 nm": 14, "700 to 1350 nm": 3.9}, "mean_interband_ε2_from_800_to_2500_nm": 53}, "ground_state": {"method": "r²SCAN", "program": "dft", "energy_above_hull_meV_per_atom": 70, "magnetic_order": "none"}, "notes_on_the_results": {"notes": ["The free electrons' plasma energy is 3.13 eV (3.2 along a, 3.0 along b and 3.1 along c). With the transitions between bands, the lowest plasmon lies at 16.45 eV, where the mean ε₁ rises through zero and ε₂, with the free electrons' part, is 0.38.", "The mean ε₂ of the transitions between bands is already over 1 at 0.3 eV, the lowest energy that is looked at, so no onset is given. A clear window, in which it stays under 1 just above the plasmon, is looked for only where the plasmon lies under 5 eV.", "At 633 nm, depending on the polarisation, it reflects 62% along a, 60% along b and 61% along c, a contrast of 2 points.", "The absorption of a small sphere of it in water has no strong, clear peak between 0.5 and 5 eV, but rises to 66 μm² per μm³ by 5 eV. The sphere's plasmon needs ε₁ near −3.5 and a small ε₂.", "From 0.43 eV to 1.22 eV, ε₁ is negative for one polarisation and positive for another. But to count as hyperbolic it has to be larger in size than ε₂ in both, and no such range is 0.05 eV wide. Within that stretch it comes nearest at 0.58 eV, where ε is −8.6 + 74i along a, 7.3 + 79i along b and −19 + 81i along c."]}, "run_times": {"this_property": ["r²SCAN single point with independent-particle optics (6 atoms, 480 k-points, 240-point k-mesh for the optics, 101 bands, k·p interpolation between the k-points): 57 s on 4 vCPUs (AMD EPYC)."]}}